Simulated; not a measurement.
{"formula": "Cm2H4Se", "space_group": "R-3m", "property": "band gap", "method": {"name": "HSE06, without phonons or spin–orbit coupling, but for the values that name the coupling", "program": "dft", "known_error": "We have no test on such magnets, and in our tests on four magnetic dioxides of actinides HSE06 missed the measured gap by 0.3 eV on average."}, "notes": ["HSE06's band edges were sought on its k-mesh, at points where the ground state's bands lie at or near their edges, and where its own levels pointed to a narrower gap. So a place that symmetry doesn't fix is usually taken from those bands, and is only rough.", "That is with the moments along c, and is only an estimate, since a magnet's band edges may be other states in the two methods.", "Coordinates of k are in the reciprocal axes of the conventional cell.", "The remaining notes are on the crystal's structure and ground state.", "Nearly all the compounds of Cm from which the hull is built are copies of like elements' compounds, so a missing competing phase is likelier than usual.", "r²SCAN can choose the wrong magnetic order, or give one to a crystal that really has none."], "caution": "The crystal's structure or ground state is in some doubt; see the notes after the results.", "values": {"band_gap_eV": 2.11, "gap_type": "indirect", "valence_top_at": "near k = (0, 0, 1)", "conduction_bottom_at": "near k = (0.29, 0.35, 1)", "least_direct_gap_eV": 2.24, "least_direct_gap_at": "zone-boundary point k = (0, 0, 1.5)", "band_gap_with_spin_orbit_eV": 1.94}, "structure": {"cell": {"a": 3.862, "c": 21.92}, "sites": [["Cm", "6c", 0, 0, 0.2415], ["H", "6c", 0, 0, 0.1374], ["H", "6c", 0, 0, 0.4343], ["Se", "3a", 0, 0, 0]], "relaxed_in": "r²SCAN", "starting_structure": "a guess, made by putting other elements into another crystal's structure, with its cell estimated from like compounds, by learned potentials and a fit to DFT's volumes"}, "ground_state": {"method": "r²SCAN", "program": "dft", "energy_above_hull_meV_per_atom": 0, "band_gap_eV": 1.52, "band_gap_with_spin_orbit_eV": 1.35, "magnetic_order": "antiferromagnetic"}, "notes_on_the_results": {"notes": ["The gap with spin–orbit coupling is HSE06's, less the 0.17 eV that the coupling takes from the gap in r²SCAN on this structure.", "The remaining notes are on the crystal's structure and ground state.", "In rougher runs, whose k-points may differ, another magnetic order lies only 2.3 meV per Cm above the one that is given, and has a gap in r²SCAN that is about 0.9 eV narrower."]}, "run_times": {"this_property": ["HSE06 single point with band energies (7 atoms, 81 k-points, bands at 5 k-points, spin-polarised): 48 s on 16 vCPUs (Intel Xeon)."]}}